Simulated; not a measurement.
{"subject": "A step of wet etching: the Si–Si bond of Si(OH)–Si at a corner of a ten-atom cage cut from silicon and capped with H, as on a (111) face, attacked in water by H₂O₂ with HF, as an oxidant, with 3 further water molecules", "context": "The cluster is a free molecule that stands for one site of silicon, with no lattice to hold it. The etchant is met in mixtures of HF and H₂O₂. Clusters and etchants are crossed systematically, so this needn't be a workable etch, and one step's rate isn't a film's etch rate.", "cluster_smiles": "O[Si:1]12[SiH2][SiH]3[SiH2][SiH]([SiH2][SiH]([SiH2]3)[SiH2:2]1)[SiH2]2", "etchant_smiles": "[OH:3][OH:4].F", "numbered_atoms": "1 is the centre, 2 leaves it, and 3 or an atom like it attacks, and parts from 4. Protons on N, O, S and halogens are free to move, so the names are of the starting forms.", "total_charge": 0, "method": {"search": "A learned potential (OrbMol-v2), with a correction for the solvent that we fitted to DFT, searched at random for the complexes, intermediates and saddles, with protons passing directly or by way of the other molecules. It kept only paths on which the named etchant breaks the named bond, though a water may bind the centre too, and which leave the cluster's other bonds whole. So an attack by another of the molecules, on another bond or on a capping group may be faster. Most of that search ran on a quicker network that we taught to copy the potential, which then refined the lowest. All structures are closed shells, so no path by way of radicals, or of the solid's own electrons and holes, was searched.", "structures_and_vibrations": "B3LYP-D4 in PySCF, in a C-PCM continuum of water with SMD's radii (but at least 2 Å for metals), then converged the lowest candidates, followed each saddle downhill to both its ends by relaxations in short steps, and gave the vibrations, by differences of its forces. Its basis is def2-SVP on H to F, and def2-TZVP on heavier atoms without the main groups' f functions, with diffuse functions on N, chalcogens and halogens. Every structure, vibration and energy here is from DFT or beyond. ", "energies": "Final energies are single points by PySCF, in the def2-TZVPD basis with density fitting, in SMD's continuum of water at 25 °C, with SMD18's radii for Br and I and at least 2 Å for each metal. Elements past Kr have def2's scalar-relativistic core potentials, and there is no other relativity, no spin–orbit coupling and no counterpoise correction. The second continuum is C-PCM, with 1.2 times the van der Waals radii (1.32 Å for H, and at least 2.4 Å for metals) and no surface tensions. The values in a vacuum are on the same structures. There most ions with two or more negative charges don't bind their last electrons, which only the basis holds in. CCSD(T) is a composite estimate of its basis limit in a vacuum, with ωB97M-V's solvation energy added: Hartree–Fock in quadruple zeta, MP2's correlation extrapolated from triple and quadruple zeta (both by PySCF), and Psi4's DLPNO-CCSD(T) less its local MP2 in triple zeta, with its normal cut-offs, but for a tight one on pairs and looser ones on triples. The bases are jun-cc-pV(n+d)Z for H, B to F and Al to Cl, cc-pwCVnZ for the d block, and aug-cc-pwCVnZ less its highest diffuse shell for the heavier p block, with core potentials from Cu on. The d block's outer cores and the heavier p block's d shells are correlated, and other cores are frozen. On 14 small reactions of ours, the local approximation was 0.014 eV (0.6% of their mean size) from canonical CCSD(T) on average, and at most 0.04 eV (3%), and bound every complex a little too weakly.", "charges_and_bond_orders": "Charges, Wiberg's bond orders (both in intrinsic atomic orbitals) and frontier levels are ωB97M-V's in SMD. Atoms are numbered by their lines in that point's own structure, and angles are in degrees.", "free_energies": "A free energy adds to each method's energy the zero-point and thermal terms of a rigid rotor and harmonic oscillator, with Grimme's free-rotor entropy for soft modes, at 1 mol/L. Each state is the lowest arrangement that was found for it, with no symmetry number or entropy of conformers, so values are for one bond. Changes of conformer and of hydrogen bonds, the moves of protons away from an intermediate's centre or within the reactants' and products' complexes, and a metal's uptake of water are all taken to be fast.", "barriers_and_rates": "The barrier is the largest rise in free energy along the path, from the separate reactants, their complex, or any intermediate that is reached before that rise's top. B3LYP-D4, with estimated thermal terms, judges which minima off the path are so reached. But where such a minimum seemed deep enough to raise the barrier, and its way in lay within about 30 kJ/mol of that top, ωB97M-V at 25 °C settles it for all methods. Every method's barrier is along the path that is lowest by ωB97M-V, which needn't be its own lowest. Rates are Eyring's, with no tunnelling or recrossing. The continuum is that of pure water at 25 °C at every temperature, which is a rough stand-in for a hot or concentrated bath, and its own entropy is counted in the energy. Bringing molecules together costs a gas's entropy here, so a barrier from the separate reactants probably grows too fast with temperature, by roughly 15 kJ/mol in 100 K, and these rates give no reliable activation energy."}, "known_errors": "These calculations missed their check against measurements, in every method. On 31 measured rates of molecules in water, ωB97M-V's barriers are 13 kJ/mol (17%) off on average, which is over a hundredfold in rate. It orders 49 of 53 clearly different pairs of molecules' rates rightly, but its differences are about as far off as the measured ones are large. Against 19 etch rates of Si, Ge and their compounds, each taken as one site's barrier, it's 27 kJ/mol (30%) off, and orders only 16 of 21 clear pairs rightly, so it doesn't predict selectivities. Its 22 activation energies are 30 kJ/mol (51%) too low on average. No molecule tested an oxidation, fluoride's attack on Si, or any bond of Si or Ge but Si–O, and nothing tested HfO₂, ZrO₂, a low-k film or any III–V compound but AlN. For Si–Si and Si–H bonds, ωB97M-V's barriers are 4 kJ/mol (5%) off on average against five etch rates of silicon, in baths with no oxidant. In our oxidations by peroxides, ωB97M-V is on average 14 kJ/mol (about 12% of the barrier) above CCSD(T) at 100 highest saddles whose O–O is over 1.7 Å, by up to 49, but on average level with it at 292 shorter ones. So a barrier with a long O–O is probably too high, and its choice between two mechanisms with unlike O–O lengths is unreliable. The products' complex is the lowest oxidised form that was found, which may lie further steps beyond the last saddle. In our own tests, three new searches in place of the one, with an earlier and less thorough way of following them up, moved 102 barriers by 4 kJ/mol (6%) on average, 13 of them by over 10, and by at most 26. Converging and vibrating the structures again in a triple-zeta basis on every atom moved 21 smaller cases' barriers by 1.2 kJ/mol (1.4%) on average, and by at most 4. The forces leave out the grid's response. Adding it, on a finer grid, moved 34 structures' free energies by 0.3 kJ/mol on average (0.4% of a typical barrier), and by at most 3.", "separate_reactants": {"about": "The zero of every level is the cluster alone at 1 mol/L, and the etchant together with its waters at 1 mol/L, each in the continuum. That leaves out the coming together of HF and H₂O₂ from a dilute bath, whose free energy is +10 kJ/mol by ωB97M-V at 1 mol/L, from three waters round each.", "cluster": {"centre": "Si2", "centre's_charge": 0.55, "centre's_neighbours": [{"atoms": "Si2–Si10", "group": "SiH₂(Si), which leaves", "length_ang": 2.346, "bond_order": 0.97, "charge": 0.21}, {"atoms": "Si2–O1", "group": "OH", "length_ang": 1.681, "bond_order": 0.74, "charge": -0.9, "hydrogen_bonds_accepted": 0, "angle_from_the_leaving_atom": 106}, {"atoms": "Si2–Si3", "group": "SiH₂(Si)", "length_ang": 2.354, "bond_order": 0.95, "charge": 0.19, "angle_from_the_leaving_atom": 109}, {"atoms": "Si2–Si11", "group": "SiH₂(Si)", "length_ang": 2.354, "bond_order": 0.95, "charge": 0.19, "angle_from_the_leaving_atom": 109}], "highest_filled_eV": -9.051, "lowest_empty_eV": 0.163}, "etchant_with_its_waters": {"molecules": "H₂O₂ + HF + 3 H₂O", "highest_filled_eV": -10.851}}, "mechanism": "oxidation in several steps", "lowest_path_found": [{"point": "the reactants' complex", "molecules": "Si₁₀H₁₆O + H₂O₂ + HF + 3 H₂O", "free_energy_at_25_C_kJ_per_mol": {"ωB97M-V": 20.7, "PBE0-D3(BJ)": 14.2, "r²SCAN-D4": 14.6, "LC-ωPBE-D3(BJ)": 17.7, "ωB97M-V in C-PCM": 22.7}, "energy_without_thermal_terms_by_ωB97M-V_kJ_per_mol": -33.3, "centre": "Si2", "centre's_charge": 0.54, "centre's_neighbours": [{"atoms": "Si2–Si10", "group": "SiH₂(Si), which leaves", "length_ang": 2.348, "bond_order": 0.97, "charge": 0.21}, {"atoms": "Si2–O1", "group": "OH", "length_ang": 1.673, "bond_order": 0.74, "charge": -0.87, "hydrogen_bonds_accepted": 1, "angle_from_the_leaving_atom": 106}, {"atoms": "Si2–Si3", "group": "SiH₂(Si)", "length_ang": 2.354, "bond_order": 0.95, "charge": 0.18, "angle_from_the_leaving_atom": 109}, {"atoms": "Si2–Si11", "group": "SiH₂(Si)", "length_ang": 2.354, "bond_order": 0.95, "charge": 0.19, "angle_from_the_leaving_atom": 109}]}, {"point": "saddle 1", "what": "Between the two ends of its descents, Si2–O12 forms, H34 moves from O16 to O1, H38 moves from O12 to O15 and H39 moves from F14 to O16.", "unstable_mode_per_cm": "296i", "that_mode_mostly_changes": ["O12–H38", "O15–H38"], "free_energy_at_25_C_kJ_per_mol": {"ωB97M-V": 98.5, "PBE0-D3(BJ)": 94.5, "r²SCAN-D4": 82.2, "LC-ωPBE-D3(BJ)": 98.3, "ωB97M-V in C-PCM": 106.0}, "energy_without_thermal_terms_by_ωB97M-V_kJ_per_mol": 41.2, "centre": "Si2", "centre's_charge": 0.62, "centre's_neighbours": [{"atoms": "Si2–Si10", "group": "SiH₂(Si), which leaves", "length_ang": 2.346, "bond_order": 0.96, "charge": 0.21}, {"atoms": "Si2–O1", "group": "OH₂", "length_ang": 1.776, "bond_order": 0.56, "charge": -0.72, "hydrogen_bonds_accepted": 0, "angle_from_the_leaving_atom": 116}, {"atoms": "Si2–Si3", "group": "SiH₂(Si)", "length_ang": 2.354, "bond_order": 0.94, "charge": 0.2, "angle_from_the_leaving_atom": 124}, {"atoms": "Si2–Si11", "group": "SiH₂(Si)", "length_ang": 2.441, "bond_order": 0.83, "charge": 0.09, "angle_from_the_leaving_atom": 96}, {"atoms": "Si2–O12", "group": "O(O)", "length_ang": 2.032, "bond_order": 0.3, "charge": -0.48, "hydrogen_bonds_accepted": 1, "angle_from_the_leaving_atom": 89}], "other_changing_bonds": [{"atoms": "O1–H34", "length_ang": 1.054, "bond_order": 0.6}, {"atoms": "O12–H38", "length_ang": 1.309, "bond_order": 0.33}, {"atoms": "O15–H38", "length_ang": 1.126, "bond_order": 0.51}, {"atoms": "O16–H34", "length_ang": 1.453, "bond_order": 0.23}]}, {"point": "intermediate 1", "what": "an adduct", "molecules": "Si₁₀H₁₈O₃ + HF + 3 H₂O", "free_energy_at_25_C_kJ_per_mol": {"ωB97M-V": 88.9, "PBE0-D3(BJ)": 88.1, "r²SCAN-D4": 76.3, "LC-ωPBE-D3(BJ)": 98.2, "ωB97M-V in C-PCM": 97.3}, "energy_without_thermal_terms_by_ωB97M-V_kJ_per_mol": 30.2, "centre": "Si2", "centre's_charge": 0.68, "centre's_neighbours": [{"atoms": "Si2–Si10", "group": "SiH₂(Si), which leaves", "length_ang": 2.354, "bond_order": 0.94, "charge": 0.2}, {"atoms": "Si2–O1", "group": "OH₂", "length_ang": 1.841, "bond_order": 0.51, "charge": -0.7, "hydrogen_bonds_accepted": 0, "angle_from_the_leaving_atom": 118}, {"atoms": "Si2–Si3", "group": "SiH₂(Si)", "length_ang": 2.369, "bond_order": 0.9, "charge": 0.17, "angle_from_the_leaving_atom": 123}, {"atoms": "Si2–Si11", "group": "SiH₂(Si)", "length_ang": 2.488, "bond_order": 0.77, "charge": 0.05, "angle_from_the_leaving_atom": 94}, {"atoms": "Si2–O12", "group": "O(O)", "length_ang": 1.842, "bond_order": 0.47, "charge": -0.53, "hydrogen_bonds_accepted": 1, "angle_from_the_leaving_atom": 95}]}, {"point": "saddle 2", "what": "Between the two ends of its descents, Si10–O12 forms, Si2–Si10 breaks, O12–O13 breaks, H35 moves from O1 to O16, H37 moves from O15 to O13 and H40 moves from O16 to O15.", "unstable_mode_per_cm": "415i", "that_mode_mostly_changes": ["O12–O13", "Si10–O12"], "free_energy_at_25_C_kJ_per_mol": {"ωB97M-V": 103.3, "PBE0-D3(BJ)": 96.3, "r²SCAN-D4": 67.2, "LC-ωPBE-D3(BJ)": 125.5, "ωB97M-V in C-PCM": 101.7}, "energy_without_thermal_terms_by_ωB97M-V_kJ_per_mol": 55.8, "centre": "Si2", "centre's_charge": 0.71, "centre's_neighbours": [{"atoms": "Si2–Si10", "group": "SiH₂(Si), which leaves", "length_ang": 2.523, "bond_order": 0.66, "charge": 0.14}, {"atoms": "Si2–O1", "group": "OH₂", "length_ang": 1.879, "bond_order": 0.42, "charge": -0.72, "hydrogen_bonds_accepted": 0, "angle_from_the_leaving_atom": 165}, {"atoms": "Si2–Si3", "group": "SiH₂(Si)", "length_ang": 2.356, "bond_order": 0.94, "charge": 0.19, "angle_from_the_leaving_atom": 94}, {"atoms": "Si2–Si11", "group": "SiH₂(Si)", "length_ang": 2.361, "bond_order": 0.93, "charge": 0.17, "angle_from_the_leaving_atom": 96}, {"atoms": "Si2–O12", "group": "O(O)", "length_ang": 1.734, "bond_order": 0.63, "charge": -0.53, "hydrogen_bonds_accepted": 1, "angle_from_the_leaving_atom": 71}], "other_changing_bonds": [{"atoms": "O1–H35", "length_ang": 1.024, "bond_order": 0.65}, {"atoms": "Si10–O12", "length_ang": 2.542, "bond_order": 0.14}, {"atoms": "O12–O13", "length_ang": 1.616, "bond_order": 0.81}, {"atoms": "O16–H35", "length_ang": 1.551, "bond_order": 0.18}], "other_imaginary_modes_counted_as_real_per_cm": ["55i"]}, {"point": "the products' complex", "molecules": "Si₁₀H₁₆O₂ + HF + 4 H₂O", "free_energy_at_25_C_kJ_per_mol": {"ωB97M-V": -485.8, "PBE0-D3(BJ)": -466.7, "r²SCAN-D4": -478.0, "LC-ωPBE-D3(BJ)": -479.3, "ωB97M-V in C-PCM": -490.0}, "energy_without_thermal_terms_by_ωB97M-V_kJ_per_mol": -541.3, "centre": "Si2", "centre's_charge": 1.07, "centre's_neighbours": [{"atoms": "Si2–Si10", "group": "SiH₂(O)(Si), which leaves", "length_ang": 3.154, "bond_order": 0, "charge": 0.85}, {"atoms": "Si2–O1", "group": "OH", "length_ang": 1.648, "bond_order": 0.78, "charge": -0.88, "hydrogen_bonds_accepted": 1}, {"atoms": "Si2–Si3", "group": "SiH₂(Si)", "length_ang": 2.346, "bond_order": 0.94, "charge": 0.18}, {"atoms": "Si2–Si11", "group": "SiH₂(Si)", "length_ang": 2.362, "bond_order": 0.91, "charge": 0.14}, {"atoms": "Si2–O12", "group": "O(Si)", "length_ang": 1.668, "bond_order": 0.69, "charge": -0.99, "hydrogen_bonds_accepted": 1}]}], "barrier": {"at_25_C_kJ_per_mol": {"ωB97M-V": 103.3, "PBE0-D3(BJ)": 96.3, "r²SCAN-D4": 82.2, "LC-ωPBE-D3(BJ)": 125.5, "ωB97M-V in C-PCM": 106.0}, "range_over_the_methods_kJ_per_mol": 43.3, "that_range_as_percent_of_ωB97M-V's_barrier": 42, "by_ωB97M-V_it_runs": "from the separate reactants to saddle 2", "its_parts_by_ωB97M-V_kJ_per_mol": {"energy_in_a_vacuum": 48.7, "the_continuum": 7.1, "zero_point_energy": -3.6, "thermal_enthalpy": 4.5, "minus_T_times_entropy": 46.5}, "the_same_rise_by_the_structures'_B3LYP-D4_kJ_per_mol": 95.4}, "rates": [{"celsius": 25, "barrier_by_ωB97M-V_kJ_per_mol": 103.3, "log10_of_the_rate_per_second_with_1_mol_per_L_of_etchant_with_its_parts_together": {"ωB97M-V": -5.3, "PBE0-D3(BJ)": -4.1, "r²SCAN-D4": -1.6, "LC-ωPBE-D3(BJ)": -9.2, "ωB97M-V in C-PCM": -5.8}}, {"celsius": 80, "barrier_by_ωB97M-V_kJ_per_mol": 112.8, "log10_of_the_rate_per_second_with_1_mol_per_L_of_etchant_with_its_parts_together": {"ωB97M-V": -3.8, "PBE0-D3(BJ)": -2.9, "r²SCAN-D4": -1.0, "LC-ωPBE-D3(BJ)": -7.1, "ωB97M-V in C-PCM": -4.6}}], "another_path": {"mechanism": "oxidation in several steps", "points": ["the reactants' complex", {"point": "saddle 3", "what": "Between the two ends of its descents, Si2–O12 forms, H36 moves from O15 to F14, H38 moves from O12 to O15 and H41 moves from F14 to O17.", "unstable_mode_per_cm": "376i", "that_mode_mostly_changes": ["O12–H38", "O15–H38"], "free_energy_at_25_C_kJ_per_mol": {"ωB97M-V": 90.2, "PBE0-D3(BJ)": 84.0, "r²SCAN-D4": 71.8, "LC-ωPBE-D3(BJ)": 93.0, "ωB97M-V in C-PCM": 96.5}, "energy_without_thermal_terms_by_ωB97M-V_kJ_per_mol": 34.7, "centre": "Si2", "centre's_charge": 0.69, "centre's_neighbours": [{"atoms": "Si2–Si10", "group": "SiH₂(Si), which leaves", "length_ang": 2.356, "bond_order": 0.93, "charge": 0.18}, {"atoms": "Si2–O1", "group": "OH", "length_ang": 1.72, "bond_order": 0.66, "charge": -0.83, "hydrogen_bonds_accepted": 1, "angle_from_the_leaving_atom": 119}, {"atoms": "Si2–Si3", "group": "SiH₂(Si)", "length_ang": 2.362, "bond_order": 0.92, "charge": 0.18, "angle_from_the_leaving_atom": 120}, {"atoms": "Si2–Si11", "group": "SiH₂(Si)", "length_ang": 2.47, "bond_order": 0.79, "charge": 0.04, "angle_from_the_leaving_atom": 96}, {"atoms": "Si2–O12", "group": "O(O)", "length_ang": 2.02, "bond_order": 0.31, "charge": -0.47, "hydrogen_bonds_accepted": 1, "angle_from_the_leaving_atom": 89}], "other_changing_bonds": [{"atoms": "O12–H38", "length_ang": 1.289, "bond_order": 0.35}, {"atoms": "F14–H36", "length_ang": 1.404, "bond_order": 0.21}, {"atoms": "F14–H41", "length_ang": 1.331, "bond_order": 0.26}, {"atoms": "O15–H36", "length_ang": 1.044, "bond_order": 0.62}, {"atoms": "O15–H38", "length_ang": 1.14, "bond_order": 0.49}, {"atoms": "O17–H41", "length_ang": 1.072, "bond_order": 0.57}]}, {"point": "intermediate 2", "what": "an adduct", "molecules": "Si₁₀H₁₇O₃⁻ + HF + H₃O⁺ + 2 H₂O", "free_energy_at_25_C_kJ_per_mol": {"ωB97M-V": 83.8, "PBE0-D3(BJ)": 79.1, "r²SCAN-D4": 66.2, "LC-ωPBE-D3(BJ)": 92.3, "ωB97M-V in C-PCM": 89.9}, "energy_without_thermal_terms_by_ωB97M-V_kJ_per_mol": 25.5, "centre": "Si2", "centre's_charge": 0.77, "centre's_neighbours": [{"atoms": "Si2–Si10", "group": "SiH₂(Si), which leaves", "length_ang": 2.36, "bond_order": 0.91, "charge": 0.17}, {"atoms": "Si2–O1", "group": "OH", "length_ang": 1.734, "bond_order": 0.63, "charge": -0.82, "hydrogen_bonds_accepted": 1, "angle_from_the_leaving_atom": 117}, {"atoms": "Si2–Si3", "group": "SiH₂(Si)", "length_ang": 2.372, "bond_order": 0.89, "charge": 0.16, "angle_from_the_leaving_atom": 121}, {"atoms": "Si2–Si11", "group": "SiH₂(Si)", "length_ang": 2.518, "bond_order": 0.73, "charge": -0.0, "angle_from_the_leaving_atom": 94}, {"atoms": "Si2–O12", "group": "O(O)", "length_ang": 1.863, "bond_order": 0.42, "charge": -0.53, "hydrogen_bonds_accepted": 1, "angle_from_the_leaving_atom": 94}]}, {"point": "saddle 4", "what": "Between the two ends of its descents, Si10–O12 forms, Si2–Si10 breaks, O12–O13 breaks, H38 moves from O17 to F14, H41 moves from F14 to O13 and H42 moves from O16 to O17.", "unstable_mode_per_cm": "443i", "that_mode_mostly_changes": ["O12–O13", "Si10–O12"], "free_energy_at_25_C_kJ_per_mol": {"ωB97M-V": 109.4, "PBE0-D3(BJ)": 98.2, "r²SCAN-D4": 66.9, "LC-ωPBE-D3(BJ)": 131.7, "ωB97M-V in C-PCM": 114.1}, "energy_without_thermal_terms_by_ωB97M-V_kJ_per_mol": 52.9, "centre": "Si2", "centre's_charge": 0.81, "centre's_neighbours": [{"atoms": "Si2–Si10", "group": "SiH₂(Si), which leaves", "length_ang": 2.431, "bond_order": 0.76, "charge": 0.19}, {"atoms": "Si2–O1", "group": "OH", "length_ang": 1.724, "bond_order": 0.63, "charge": -0.83, "hydrogen_bonds_accepted": 1, "angle_from_the_leaving_atom": 124}, {"atoms": "Si2–Si3", "group": "SiH₂(Si)", "length_ang": 2.476, "bond_order": 0.76, "charge": 0.04, "angle_from_the_leaving_atom": 91}, {"atoms": "Si2–Si11", "group": "SiH₂(Si)", "length_ang": 2.361, "bond_order": 0.91, "charge": 0.15, "angle_from_the_leaving_atom": 122}, {"atoms": "Si2–O12", "group": "O(O)", "length_ang": 1.792, "bond_order": 0.5, "charge": -0.55, "hydrogen_bonds_accepted": 1, "angle_from_the_leaving_atom": 73}], "other_changing_bonds": [{"atoms": "Si10–O12", "length_ang": 2.575, "bond_order": 0.14}, {"atoms": "O12–O13", "length_ang": 1.612, "bond_order": 0.8}, {"atoms": "O13–H41", "length_ang": 1.431, "bond_order": 0.24}, {"atoms": "F14–H41", "length_ang": 1.009, "bond_order": 0.57}, {"atoms": "O16–H42", "length_ang": 1.026, "bond_order": 0.65}, {"atoms": "O17–H42", "length_ang": 1.547, "bond_order": 0.18}]}, "the products' complex"], "barrier_at_25_C_kJ_per_mol": {"ωB97M-V": 109.4, "PBE0-D3(BJ)": 98.2, "r²SCAN-D4": 71.8, "LC-ωPBE-D3(BJ)": 131.7, "ωB97M-V in C-PCM": 114.1}}, "net_reaction": {"about": "That bond's reaction with the neutral reagent, between separate molecules in the continuum with no explicit water, each at 1 mol/L but for water, which is pure. The path's own products may differ from these, as by taking up water. Against eight measured equilibria, ωB97M-V's net reactions are 28 kJ/mol (109%) too favourable for the four in which HF replaces a borate's OH, and 6 (47%) off on average for the rest.", "smiles": "OO + O[Si]12[SiH2][SiH]3[SiH2][SiH]([SiH2][SiH]([SiH2]3)[SiH2]1)[SiH2]2 >> O + O[Si]12O[SiH2][SiH]3[SiH2][SiH]([SiH2][SiH]([SiH2]3)[SiH2]1)[SiH2]2", "free_energy_at_25_C_kJ_per_mol": {"ωB97M-V": -499.2, "PBE0-D3(BJ)": -472.6, "r²SCAN-D4": -487.7, "LC-ωPBE-D3(BJ)": -488.0, "CCSD(T)": -504.8, "ωB97M-V in C-PCM": -501.5}, "energy_without_thermal_terms_by_ωB97M-V_kJ_per_mol": -513.9}, "starts_in_the_search": 8620, "series": ["A bond at a corner of a ten-atom cage cut from silicon and capped with H, as on a (111) face, in which what changes is the centre's groups", "Si–Si bonds of a centre with OH in cages cut from silicon, in which what changes is the site", "M(OH)–M′ in a ten-atom cage, as on a (111) face, in which what changes is the elements", "Si(OH)–Si at a corner of a ten-atom cage cut from silicon and capped with H, as on a (111) face with each etchant"], "structures_ang": {"the separate cluster": ["O -0.204 -1.137 -3.693", "Si -0.153 -0.662 -2.081", "Si -1.852 0.890 -1.586", "Si -1.662 1.619 0.638", "Si -1.861 -0.221 2.080", "Si -0.174 -1.782 1.607", "Si 1.921 -0.771 1.915", "Si 2.133 1.068 0.473", "Si 0.438 2.621 0.945", "Si 1.940 0.347 -1.755", "Si -0.368 -2.497 -0.622", "H -1.012 -1.572 -4.009", "H -1.753 2.056 -2.509", "H -3.186 0.258 -1.796", "H -2.740 2.609 0.932", "H -3.199 -0.854 1.909", "H -1.745 0.231 3.494", "H -0.305 -2.957 2.518", "H 2.060 -0.318 3.327", "H 3.004 -1.756 1.640", "H 3.468 1.706 0.664", "H 0.571 3.803 0.047", "H 0.571 3.095 2.350", "H 3.023 -0.627 -2.067", "H 2.088 1.509 -2.676", "H 0.688 -3.506 -0.920", "H -1.691 -3.151 -0.827"], "the reactants' complex": ["O 1.680 -0.634 -0.402", "Si 0.272 0.268 -0.348", "Si -0.718 0.213 1.787", "Si -2.751 1.389 1.759", "Si -2.353 3.623 1.159", "Si -1.359 3.707 -0.965", "Si -2.806 2.727 -2.532", "Si -3.221 0.493 -1.944", "Si -4.198 0.414 0.189", "Si -1.195 -0.693 -1.909", "Si 0.665 2.515 -0.927", "O 3.513 -0.461 1.557", "O 2.976 -0.994 2.781", "F 5.228 -2.335 0.865", "O 3.538 -3.815 0.145", "O 2.425 -2.692 -1.999", "O 1.542 -3.148 1.882", "H 2.351 -0.542 0.325", "H -0.959 -1.201 2.192", "H 0.197 0.824 2.790", "H -3.373 1.337 3.115", "H -3.639 4.374 1.143", "H -1.460 4.265 2.163", "H -1.098 5.127 -1.343", "H -2.197 2.785 -3.890", "H -4.090 3.482 -2.573", "H -4.140 -0.128 -2.942", "H -4.474 -1.001 0.565", "H -5.495 1.146 0.177", "H -0.572 -0.671 -3.262", "H -1.446 -2.116 -1.546", "H 1.314 2.584 -2.268", "H 1.596 3.137 0.057", "H 4.241 -1.101 1.326", "H 2.401 -1.743 2.471", "H 4.457 -3.042 0.518", "H 2.795 -3.680 0.788", "H 3.182 -3.459 -0.721", "H 2.135 -1.885 -1.505", "H 3.037 -2.371 -2.679", "H 0.716 -2.923 1.423", "H 1.284 -3.775 2.577"], "saddle 1": ["O 1.629 1.581 -0.545", "Si 0.236 0.536 -0.196", "Si 0.420 -1.102 1.485", "Si -1.275 -2.718 1.280", "Si -0.676 -4.115 -0.505", "Si -0.477 -2.787 -2.427", "Si -2.653 -2.058 -2.910", "Si -3.327 -0.596 -1.205", "Si -3.349 -1.705 0.863", "Si -1.806 1.193 -1.147", "Si 0.912 -0.926 -2.029", "O -0.012 1.950 1.242", "O -1.184 1.618 2.008", "F 3.677 3.129 1.798", "O 1.678 2.376 2.943", "O 3.900 1.008 0.315", "O 2.006 4.029 -0.025", "H 2.682 3.848 0.681", "H 1.722 -1.805 1.287", "H 0.435 -0.558 2.870", "H -1.357 -3.507 2.545", "H 0.616 -4.784 -0.181", "H -1.696 -5.181 -0.714", "H 0.027 -3.623 -3.558", "H -3.587 -3.216 -3.008", "H -2.697 -1.333 -4.212", "H -4.692 -0.064 -1.495", "H -4.417 -2.745 0.858", "H -3.672 -0.739 1.951", "H -2.437 2.357 -0.464", "H -1.534 1.613 -2.553", "H 0.979 -0.189 -3.332", "H 2.292 -1.472 -1.824", "H 2.592 1.254 -0.266", "H -1.792 2.344 1.781", "H 2.575 2.688 2.480", "H 1.859 1.549 3.421", "H 0.908 2.161 2.149", "H 3.968 1.817 0.899", "H 4.609 1.086 -0.342", "H 1.277 4.485 0.424", "H 1.640 2.601 -0.341"], "intermediate 1": ["O 1.485 1.634 -0.758", "Si 0.030 0.685 -0.147", "Si 0.307 -0.931 1.563", "Si -1.285 -2.656 1.398", "Si -0.644 -4.104 -0.330", "Si -0.560 -2.845 -2.303", "Si -2.764 -2.225 -2.793", "Si -3.454 -0.722 -1.134", "Si -3.414 -1.775 0.963", "Si -2.067 1.179 -1.097", "Si 0.692 -0.882 -1.962", "O -0.119 1.911 1.220", "O -0.485 3.271 0.819", "F 3.737 2.628 1.901", "O 1.709 2.339 3.065", "O 3.742 0.719 -0.045", "O 2.097 3.998 0.184", "H 2.852 3.729 0.751", "H 1.658 -1.541 1.379", "H 0.268 -0.405 2.958", "H -1.314 -3.390 2.698", "H 0.692 -4.683 -0.010", "H -1.607 -5.235 -0.454", "H -0.009 -3.681 -3.413", "H -3.671 -3.408 -2.833", "H -2.841 -1.556 -4.124", "H -4.850 -0.266 -1.412", "H -4.425 -2.870 1.000", "H -3.779 -0.795 2.026", "H -2.832 2.246 -0.394", "H -1.874 1.635 -2.505", "H 0.674 -0.182 -3.289", "H 2.114 -1.331 -1.801", "H 2.396 1.183 -0.548", "H 0.390 3.712 0.718", "H 2.811 2.464 2.469", "H 1.738 1.591 3.684", "H 0.995 2.126 2.385", "H 3.674 -0.171 0.337", "H 3.871 1.325 0.720", "H 2.420 4.688 -0.416", "H 1.640 2.590 -0.468"], "saddle 2": ["O 1.119 1.879 -0.549", "Si -0.099 0.468 -0.312", "Si -0.733 1.205 1.834", "Si -0.497 -0.442 3.491", "Si 1.579 -1.515 3.287", "Si 1.704 -2.660 1.244", "Si -0.093 -4.145 1.021", "Si -2.064 -2.880 1.069", "Si -2.235 -1.990 3.229", "Si -2.029 -1.142 -0.534", "Si 1.607 -1.146 -0.549", "O -1.095 0.943 -1.650", "O -0.868 2.398 -2.314", "F -0.862 -0.249 -3.882", "O 0.896 2.467 -4.427", "O 2.751 1.956 -2.538", "O 0.342 4.351 -0.187", "H 0.806 2.831 -0.415", "H 0.050 2.405 2.244", "H -2.166 1.617 1.781", "H -0.585 0.220 4.826", "H 1.761 -2.472 4.414", "H 2.677 -0.510 3.368", "H 3.000 -3.397 1.168", "H -0.093 -5.151 2.119", "H 0.037 -4.879 -0.270", "H -3.235 -3.770 0.804", "H -3.541 -1.296 3.413", "H -2.143 -3.067 4.255", "H -2.112 -1.841 -1.851", "H -3.334 -0.437 -0.358", "H 2.953 -0.527 -0.716", "H 1.332 -1.924 -1.792", "H 3.200 1.114 -2.717", "H 1.770 1.878 -1.340", "H -1.802 2.573 -2.528", "H 0.181 2.447 -3.746", "H 0.930 3.387 -4.731", "H -0.542 4.441 -0.578", "H 2.164 2.124 -3.322", "H -0.950 0.183 -3.018", "H 0.220 4.552 0.755"], "the products' complex": ["O -0.236 0.395 2.463", "Si -0.292 -0.216 0.933", "Si -2.117 0.745 -0.186", "Si -2.251 -0.200 -2.330", "Si -2.681 -2.496 -2.097", "Si -0.844 -3.555 -1.090", "Si 0.967 -3.367 -2.568", "Si 1.550 -1.112 -2.836", "Si -0.283 0.167 -3.565", "Si 2.348 -0.283 -0.791", "Si -0.376 -2.576 0.995", "O 1.077 0.290 0.126", "O 1.725 2.955 0.900", "F 2.995 2.596 2.888", "O 2.002 0.257 3.847", "O -0.520 4.280 1.440", "O -1.616 2.608 3.282", "H -2.562 2.426 3.175", "H -1.929 2.219 -0.278", "H -3.380 0.472 0.554", "H -3.376 0.440 -3.072", "H -2.926 -3.110 -3.432", "H -3.906 -2.685 -1.272", "H -1.154 -4.999 -0.877", "H 0.585 -3.958 -3.880", "H 2.145 -4.117 -2.048", "H 2.653 -0.996 -3.834", "H 0.072 1.613 -3.519", "H -0.556 -0.187 -4.987", "H 3.264 0.867 -0.987", "H 3.054 -1.337 -0.016", "H -1.477 -2.933 1.933", "H 0.896 -3.122 1.549", "H 0.603 0.286 3.008", "H 1.449 2.073 0.576", "H 2.429 2.764 2.020", "H 2.569 -0.477 3.562", "H 2.460 1.072 3.539", "H 0.877 3.455 1.093", "H -0.993 3.709 2.101", "H -1.161 1.770 3.027", "H -1.083 4.264 0.651"], "saddle 3": ["O 1.569 1.569 -0.892", "Si 0.310 0.490 -0.436", "Si 0.712 -1.192 1.173", "Si -0.854 -2.943 1.052", "Si -0.419 -4.274 -0.827", "Si -0.566 -2.892 -2.712", "Si -2.806 -2.235 -2.901", "Si -3.307 -0.871 -1.063", "Si -3.030 -2.076 0.930", "Si -1.901 1.014 -1.058", "Si 0.777 -0.996 -2.353", "O 0.119 1.718 1.156", "O -0.142 3.105 0.820", "F 3.716 1.373 2.545", "O 1.423 1.909 3.195", "O 2.049 4.673 1.427", "O 3.431 2.668 0.544", "H 2.720 2.203 -0.011", "H 2.065 -1.760 0.903", "H 0.724 -0.727 2.589", "H -0.723 -3.761 2.295", "H 0.945 -4.862 -0.709", "H -1.390 -5.402 -0.905", "H -0.150 -3.647 -3.933", "H -3.710 -3.419 -2.939", "H -3.024 -1.463 -4.158", "H -4.722 -0.402 -1.154", "H -4.020 -3.188 0.997", "H -3.281 -1.183 2.097", "H -2.554 2.035 -0.189", "H -1.896 1.575 -2.442", "H 0.728 -0.217 -3.636", "H 2.185 -1.510 -2.295", "H 1.929 1.446 -1.784", "H -1.032 3.248 1.190", "H 2.410 1.643 2.983", "H 1.082 1.274 3.847", "H 0.819 1.791 2.235", "H 1.181 4.235 1.270", "H 2.048 5.462 0.863", "H 3.605 2.069 1.415", "H 2.980 3.520 0.872"], "intermediate 2": ["O 1.529 1.605 -0.973", "Si 0.265 0.565 -0.402", "Si 0.676 -1.141 1.195", "Si -0.899 -2.887 1.091", "Si -0.442 -4.269 -0.745", "Si -0.544 -2.929 -2.662", "Si -2.785 -2.297 -2.908", "Si -3.323 -0.880 -1.121", "Si -3.071 -2.023 0.911", "Si -1.929 1.014 -1.146", "Si 0.771 -1.012 -2.299", "O 0.123 1.691 1.076", "O -0.190 3.082 0.740", "F 3.802 1.459 2.467", "O 1.613 1.933 3.219", "O 1.935 4.699 1.246", "O 3.352 2.808 0.319", "H 2.623 2.285 -0.197", "H 2.018 -1.727 0.904", "H 0.718 -0.709 2.623", "H -0.796 -3.676 2.356", "H 0.916 -4.864 -0.585", "H -1.418 -5.395 -0.811", "H -0.106 -3.716 -3.855", "H -3.683 -3.486 -2.928", "H -2.990 -1.563 -4.191", "H -4.742 -0.429 -1.247", "H -4.065 -3.131 1.004", "H -3.339 -1.093 2.046", "H -2.640 2.064 -0.356", "H -1.884 1.513 -2.554", "H 0.753 -0.276 -3.611", "H 2.180 -1.528 -2.215", "H 1.847 1.450 -1.875", "H -1.061 3.202 1.158", "H 2.806 1.645 2.852", "H 1.307 1.279 3.868", "H 1.023 1.818 2.407", "H 1.083 4.201 1.187", "H 2.087 4.848 2.193", "H 3.625 2.246 1.103", "H 2.857 3.629 0.716"], "saddle 4": ["O 0.255 2.053 -0.847", "Si 0.093 0.464 -0.199", "Si 0.495 1.275 2.106", "Si 0.803 -0.293 3.832", "Si 2.526 -1.780 3.272", "Si 2.098 -2.629 1.129", "Si 0.035 -3.745 1.091", "Si -1.677 -2.359 1.896", "Si -1.137 -1.588 4.041", "Si -2.029 -0.505 0.486", "Si 2.056 -0.834 -0.386", "O -0.714 -0.108 -1.693", "O 0.011 0.048 -3.124", "F 1.792 1.633 -3.612", "O -2.838 1.175 -2.881", "O -1.363 3.219 -2.455", "O 0.123 3.619 -4.513", "H 0.754 2.697 -0.322", "H 1.730 2.128 2.104", "H -0.593 2.195 2.568", "H 1.117 0.373 5.132", "H 2.607 -2.883 4.272", "H 3.844 -1.084 3.264", "H 3.176 -3.586 0.740", "H 0.108 -4.976 1.928", "H -0.276 -4.174 -0.303", "H -2.946 -3.148 1.942", "H -2.267 -0.772 4.569", "H -0.923 -2.726 4.980", "H -3.036 -0.936 -0.524", "H -2.701 0.557 1.294", "H 3.244 0.024 -0.099", "H 2.254 -1.388 -1.759", "H -0.712 2.782 -1.792", "H -2.036 2.476 -2.681", "H 0.355 -0.857 -3.228", "H -2.207 0.582 -2.406", "H 0.853 2.998 -4.301", "H 0.528 4.501 -4.533", "H -3.658 1.159 -2.362", "H 1.071 0.987 -3.326", "H -0.814 3.425 -3.297"]}, "run_times": ["search by a learned potential (OrbMol-v2) plus a model of solvation (42 atoms): 1,153 s on 32 vCPUs (AMD EPYC).", "convergence of saddles, with the descents to their ends, by B3LYP-D4 in C-PCM water, in PySCF, 6 runs (42 atoms): 1,058 to 4,231 s each on 32 vCPUs (AMD EPYC).", "relaxation of the lowest candidates by B3LYP-D4 in C-PCM water, in PySCF, 4 runs (42 atoms): 1,610 to 2,136 s each on 32 vCPUs (AMD EPYC, Intel Xeon).", "vibrations by B3LYP-D4 in C-PCM water, in PySCF, 26 runs (27 to 42 atoms): 783 to 2,327 s each on 32 vCPUs (AMD EPYC, Intel Xeon).", "def2-TZVPD single points in PySCF, in four functionals in SMD water, and in ωB97M-V also in C-PCM and a vacuum, 9 runs (42 atoms): 1,163 to 1,689 s each on 16 vCPUs (AMD EPYC, Intel Xeon).", "search by a learned potential (OrbMol-v2) plus a model of solvation, 3 runs (15 to 28 atoms): 60 to 381 s each on 16 vCPUs (AMD EPYC).", "relaxation of the lowest candidates by B3LYP-D4 in C-PCM water, in PySCF, 2 runs (27 to 28 atoms): 78 to 476 s each on 16 vCPUs (AMD EPYC).", "relaxation of the lowest candidates by B3LYP-D4 in C-PCM water, in PySCF, 3 runs (3 to 15 atoms): 17 to 128 s each on 4 vCPUs (AMD EPYC).", "vibrations by B3LYP-D4 in C-PCM water, in PySCF, 3 runs (3 to 15 atoms): 7 to 336 s each on 4 vCPUs (AMD EPYC).", "search by a learned potential (OrbMol-v2) plus a model of solvation, 2 runs (3 to 4 atoms): 10 to 60 s each on 4 vCPUs (AMD EPYC).", "def2-TZVPD single points in PySCF, in four functionals in SMD water, and in ωB97M-V also in C-PCM and a vacuum, 2 runs (27 to 28 atoms): 598 to 723 s each on 8 vCPUs (AMD EPYC, Intel Xeon).", "def2-TZVPD single points in PySCF, in four functionals in SMD water, and in ωB97M-V also in C-PCM and a vacuum, 3 runs (3 to 15 atoms): 18 to 166 s each on 4 vCPUs (AMD EPYC)."]}